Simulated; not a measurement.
{"formula": "Ce2NpZrN6", "space_group": "P2_1/c", "property": "orbital make-up of the electronic states", "method": {"name": "r²SCAN, with Löwdin's projections of the states", "program": "our DFT code", "known_error": "In our tests on 61 crystals, our DFT code and VASP agreed within 0.05 eV on a centre and 1 point on a share nine times in ten, but another choice of orbitals often changes a share by 10 to 60% of itself, and typically moves a centre by 0.1 eV, or by 0.3 for an early metal's d and 0.7 for a metal's p."}, "notes": ["Our DFT code projects the states on free atoms' orbitals, made orthogonal by Löwdin's method, and our own script averages over energy, so counts and shares are approximate.", "A shell's centre is the mean energy of the middle 80% of its filled states, over all its element's atoms, and its marks are the means around their 10% and 90% points. Its count includes its share of the bonds, so a formally empty shell has one too.", "What a shell has below the lowest energy that is counted, as in the 2s bands of N, O and F, is left out, so its count can be short.", "Energies are from the valence-band top, and states are counted down to −12 eV. A shell may have gaps between its marks, so its centre is a mean and needn't be a level. Weight in a distant band can pull a mark far out, and the centre too.", "In reality the 5f states of Np are much changed by spin–orbit coupling and by correlation, which are left out, so their figures are only a rough guide.", "The shares of the highest filled and the lowest empty state are means over any states that are degenerate with them. Those within 0.3 eV can differ, since a flatter band nearby can outweigh that state.", "The rest of the states lies in shells that aren't named, such as most elements' outer s, or in no orbital, as between the atoms. Most metals' empty p shells aren't projected on, so their neighbours' counts and shares take in part of that weight.", "The d shells of Ce and Np are wide enough to take in part of the neighbours' states, so their weight in the filled states can be too high.", "These states are calculated without spin–orbit coupling, which would split Ce 4f.", "The remaining notes are on the crystal's structure and ground state.", "A partly filled 5f shell has several states in r²SCAN, and a calculation can end in one that is up to 0.1 eV per atom above the lowest, with another gap and another ranking of the magnetic orders.", "The ground state's moments on neptunium are the spins alone, without the orbital moments that spin–orbit coupling brings. The real moments on neptunium, and their order, may be quite different, or they may vanish.", "r²SCAN puts the filled 5f levels of neptunium too high and the empty ones too low, so the real gap may be much wider than r²SCAN's.", "With spin–orbit coupling a gap in r²SCAN is usually too narrow, so it needn't be nearer the real one than the gap without.", "r²SCAN can choose the wrong magnetic order, or give one to a crystal that really has none."], "caution": "The crystal's structure or ground state is in some doubt; see the notes after the results.", "values": {"filled_shells": {"Ce 5d": {"electrons_per_atom": 1.7, "centre_eV": -2.75, "lower_mark_eV": -7.9, "upper_mark_eV": -1.1}, "Ce 4f": {"electrons_per_atom": 0.9, "centre_eV": -1.28, "lower_mark_eV": -2.8, "upper_mark_eV": -0.3}, "Np 6d": {"electrons_per_atom": 1.8, "centre_eV": -3.14, "lower_mark_eV": -4.1, "upper_mark_eV": -1.7}, "Np 5f": {"electrons_per_atom": 3.8, "centre_eV": -1.22, "lower_mark_eV": -3.0, "upper_mark_eV": 0.0}, "Zr 4d": {"electrons_per_atom": 2.1, "centre_eV": -2.96, "lower_mark_eV": -7.5, "upper_mark_eV": -1.3}, "N 2p": {"electrons_per_atom": 3.8, "centre_eV": -2.16, "lower_mark_eV": -3.7, "upper_mark_eV": -0.7}}, "shares_within_0.3_eV_of_the_valence_band_top_percent": {"Np 5f": 52, "N 2p": 33, "Ce 4f": 9, "Ce 5d": 2, "Zr 4d": 1, "the rest": 3}, "shares_within_0.3_eV_of_the_conduction_band_bottom_percent": {"Ce 4f": 93, "Np 5f": 4, "Zr 4d": 1, "Ce 5d": 1, "N 2p": 1}, "shares_of_the_highest_filled_state_percent": {"Np 5f": 92, "N 2p": 4, "Ce 4f": 3, "the rest": 1}, "shares_of_the_lowest_empty_state_percent": {"Ce 4f": 85, "Np 5f": 8, "Zr 4d": 4, "Ce 5d": 2, "N 2p": 1}}, "structure": {"cell": {"a": 5.726, "b": 5.841, "c": 10.053, "beta": 124.45}, "sites": [["Ce", "4e", 0.2383, 0.0442, 0.7473], ["Np", "2a", 0, 0, 0], ["Zr", "2d", 0.5, 0, 0.5], ["N", "4e", 0.1274, 0.1978, 0.4345], ["N", "4e", 0.2342, 0.6881, 0.4376], ["N", "4e", 0.3732, 0.0462, 0.2493]], "relaxed_in": "r²SCAN", "starting_structure": "a calculated one from the Alexandria database"}, "ground_state": {"method": "r²SCAN", "program": "our DFT code", "energy_above_hull_meV_per_atom": 27, "magnetic_order": "antiferromagnetic"}, "notes_on_the_results": {"notes": ["The remaining notes are on the crystal's structure and ground state.", "The ground state's band edges weren't searched for again with spin–orbit coupling, so its gap with that may be too wide."]}, "run_times": {"this_property": ["Our DFT code, r²SCAN single point with density of states (40 atoms, 45 k-points, 360-point k-mesh for the density of states, spin-polarised): 33 min on 16 vCPUs (Intel Xeon)."]}}